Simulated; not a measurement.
{"formula": "Ir5Ga", "space_group": "Cmmm", "property": "orbital make-up of the electronic states", "method": {"name": "r²SCAN, with Löwdin's projections of the states", "program": "our DFT code", "known_error": "In our tests on 61 crystals, our DFT code and VASP agreed within 0.05 eV on a centre and 1 point on a share nine times in ten, but another choice of orbitals often changes a share by 10 to 60% of itself, and typically moves a centre by 0.1 eV, or by 0.3 for an early metal's d and 0.7 for a metal's p."}, "notes": ["Our DFT code projects the states on free atoms' orbitals, made orthogonal by Löwdin's method, and our own script averages over energy, so counts and shares are approximate.", "A shell's centre is the mean energy of the middle 80% of its filled states, over all its element's atoms, and its marks are the means around their 10% and 90% points. Its count includes its share of the bonds, so a formally empty shell has one too.", "Energies are from the Fermi level, and states are counted down to −12 eV, or −17 for Ga 4s and Ga 4p. A shell may have gaps between its marks, so its centre is a mean and needn't be a level. Weight in a distant band can pull a mark far out, and the centre too.", "Densities of states are of both spins, and are converged to about 5%, except beside narrow peaks and in dips. Those at the Fermi level are averaged over about 0.1 eV, so beside a steep edge they take in its tail.", "The rest of the states lies in shells that aren't named, such as most elements' outer s, or in no orbital, as between the atoms. Most metals' empty p shells aren't projected on, so their neighbours' counts and shares take in part of that weight.", "These states are calculated without spin–orbit coupling, which would split Ir 5d."], "structure": {"cell": {"a": 3.859, "b": 11.616, "c": 3.809}, "sites": [["Ir", "2a", 0, 0, 0], ["Ir", "4i", 0, 0.334, 0], ["Ir", "4j", 0, 0.1714, 0.5], ["Ga", "2c", 0.5, 0, 0.5]], "relaxed_in": "r²SCAN", "starting_structure": "a calculated one from the Alexandria database"}, "values": {"filled_shells": {"Ir 5d": {"electrons_per_atom": 7.9, "centre_eV": -3.65, "lower_mark_eV": -6.7, "upper_mark_eV": -0.8}, "Ga 4s": {"electrons_per_atom": 1.1, "centre_eV": -8.09, "lower_mark_eV": -10.3, "upper_mark_eV": -2.8}, "Ga 4p": {"electrons_per_atom": 2.3, "centre_eV": -4.98, "lower_mark_eV": -8.3, "upper_mark_eV": -1.8}}, "states_at_the_fermi_level_per_eV_per_atom": 0.84, "mean_states_per_eV_per_atom_in_ranges_from_the_fermi_level": {"−1.5 to 0 eV": 1.0, "−0.3 to 0 eV": 0.85, "0 to 0.3 eV": 0.85, "0 to 1.5 eV": 0.74}, "shares_at_the_fermi_level_percent": {"Ir 5d": 93, "Ga 4p": 2, "the rest": 5}, "states_at_the_fermi_level_per_eV_per_atom_of_its_element": {"Ir 5d": 0.93, "Ga 4s": 0.024, "Ga 4p": 0.094}}, "ground_state": {"method": "r²SCAN", "program": "our DFT code", "energy_above_hull_meV_per_atom": 81, "magnetic_order": "none"}, "notes_on_the_results": {"notes": ["Within 1.5 eV of the Fermi level the density of states, per eV and atom and averaged over about 0.1 eV, is highest (1.27) at −1.40 eV. Within 1.5 eV of the Fermi level it is lowest (0.52) at +1.40 eV."]}, "run_times": {"this_property": ["Our DFT code, r²SCAN single point with density of states (6 atoms, 900 k-points, 5,508-point k-mesh for the density of states): 26 s on 16 vCPUs (AMD EPYC)."]}}